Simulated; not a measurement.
{"formula": "Cd2Si2AsP3", "space_group": "C2", "property": "point defect", "of": {"defect": "Li on Cd's site"}, "method": {"name": "HSE06 supercell at one k-point, with the atoms held where r²SCAN left them after a search in PBEsol, and corrected for its size", "program": "VASP 6.6.1, with our DFT code for the band gap and the permittivities, and pydefect 0.10.1 for the correction", "known_error": "Only two deep acceptors' levels were checked, which were 0.06 and 0.13 eV deeper than measured."}, "notes": ["Charges from +1 to −1 were calculated, in a supercell of 48 atoms whose images lie 10.5 Å apart. There, at one mean-value k-point, away from Γ, VASP relaxed ten defect structures with PBEsol, and then, with r²SCAN, the best at each charge that the defect held. A relaxation stops, often at its first step in the second functional, once it is predicted to gain under 4 meV more in the first or 8 meV in the second, and that gain is counted. One that runs out of steps may have up to 50 meV left. The size correction (after Kumagai and Oba) uses a static permittivity of 12.1 to 12.8 by axis.", "Only the nearest neighbours are listed, so longer bonds may be left out.", "A shallow level's depth isn't the hybrid's own, since the model takes its mass and permittivity from the study in r²SCAN.", "The remaining notes are on the crystal's structure and ground state.", "The gap in r²SCAN is typically 20 to 30% too narrow, by our tests."], "caution": "Some of these results are doubtful; see the notes after them.", "values": {"host_band_gap_eV": 1.91, "stable_charges": [0, -1], "transition_levels": [{"charges": "0/-1", "above_valence_band_eV": 0.03, "below_conduction_band_eV": 1.88, "kind": "shallow acceptor"}]}, "structure": {"cell": {"a": 12.007, "b": 5.73, "c": 5.77, "beta": 118.15}, "sites": [["Cd", "4c", 0.1289, 0, 0.8713], ["Si", "4c", 0.1271, 0.4871, 0.3822], ["As", "2a", 0, 0.7016, 0], ["P", "2b", 0, 0.2861, 0.5], ["P", "4c", 0.2497, 0.2394, 0.2969]], "relaxed_in": "r²SCAN", "starting_structure": "a calculated one from the Open Quantum Materials Database"}, "ground_state": {"method": "r²SCAN", "program": "our DFT code", "energy_above_hull_meV_per_atom": 3, "magnetic_order": "none"}, "notes_on_the_results": {"notes": ["VASP then ran HSE06 on two of the defect's structures and on the perfect cell, with the atoms held. Those are the states that were stable in r²SCAN or might become so, and the hybrid hasn't tested any other charge. The valence-band top is the perfect cell's highest level, moved by r²SCAN's step from its k-point to the true top, and the gap of 1.9 eV is HSE06's by our DFT code.", "As the Fermi level rises through the gap, the defect's charge goes from 0 to −1. (0/−1) is shallow: no deeper state of its hole was found, and a hydrogen-like model with a calculated band mass of 0.32 free-electron masses binds it by roughly 0.028 eV. No positive state was found to be stable in the gap.", "Counting from the valence-band top, the study from r²SCAN's energies, in the same gap, has (0/−1) shallow, about 0.028 eV from the valence-band top by a hydrogen-like model.", "At a charge of −1, it has 3 P at 2.46 to 2.49 Å and 1 As at 2.54 Å, where Cd had 3 P at 2.57 Å and 1 As at 2.64 Å.", "In HSE06 some of the charge is in a band at a charge of 0, so that state is left out.", "These further numbers aren't settled. A state at a charge of 0 isn't counted, since some of the charge is in a band. If it is counted, then by HSE06's own states, at 0 and −1, (0/−1) lies 0.07 eV above the valence-band top. The energy of so spread a hole depends on the cell. At its one k-point, the perfect crystal's highest filled level lies 0.23 eV below the valence-band top, and the hole gains up to 0.12 eV by exchange with itself."]}, "run_times": {"this_property": ["Our DFT code, r²SCAN single point (8 atoms, 60 k-points): 8 s on 4 vCPUs (AMD EPYC).", "Our DFT code, HSE06 single point with band energies (8 atoms, 60 k-points, bands at 5 k-points): 96 s on 16 vCPUs (AMD EPYC).", "Our DFT code, r²SCAN single point with band energies (8 atoms, 5×5×5 k-mesh, bands at 4 k-points): 11 s on 4 vCPUs (AMD EPYC).", "Our DFT code, r²SCAN DFPT Γ-point phonons, permittivity and Born charges with their ground state (8 atoms, 96 k-points, further k-points of its own for the field's response): 45 s on 16 vCPUs (AMD EPYC).", "pydefect, finite-size charge corrections, 10 runs: 1 to 2 s each on 4 vCPUs, summing to 19 s.", "Its runs, timed or not, include those on the perfect crystal, and the semilocal search for the defect's structures."]}}